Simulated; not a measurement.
{"formula": "La2Pt3Ga6", "space_group": "P-62m", "property": "optical response and colour of a metal", "method": {"name": "r²SCAN", "program": "dft", "known_error": "In our tests on 21 metals, its reflectance near 633 nm missed the measured one by 4 percentage points in the median, but by 19 to 28 in copper, TiN and AuAl₂, and in an earlier test by 38 in VN."}, "notes": ["The spectrum is that of independent particles, without local fields or spin–orbit coupling. The free electrons' damping isn't calculated, but taken as 0.1 eV. The transitions between bands are smeared by 0.1 eV, and their lifetimes, which would smooth peaks and dips, are left out.", "A reflectance is a flat surface's at normal incidence, and the colour is that of its mirror reflection in daylight. They and ε are means over polarisations. The film is free-standing and has that mean ε, and the sunlight is AM1.5G. The sphere is far smaller than the wavelength, and a value for a range is a mean over photon energy.", "r²SCAN misplaces the f levels of La, so the transitions from or to them are unreliable.", "The lowest plasmon is taken as the first energy at which ε₁ rises through zero with an ε₂ under 2, or under 5 if that zero is sharp. The strongest peak of energy loss can lie far higher. Over 8 eV ε₁ often grazes zero, so the plasmon can be many eV wide, and another zero could have counted. Its energy hasn't been tested against measurement."], "values": {"unscreened_plasma_energy_of_free_electrons_eV": 3.78, "least_unscreened_plasma_energy_over_polarisations_eV": 3.3, "polarisation_of_plasmon_and_onset": "along c", "lowest_plasmon_eV": 13.74, "interband_onset_eV": null, "reflectance_percent": {"450 nm": 44, "550 nm": 47, "633 nm": 62, "650 nm": 64}, "permittivity_at_633_nm": {"ε1": -7.8, "ε2": 12}, "interband_ε2": {"0.5 eV": 98, "0.75 eV": 78, "1 eV": 46, "1.25 eV": 25, "1.5 eV": 25, "2 eV": 11, "3 eV": 11, "5 eV": 8.8}, "plasmonic_quality_−ε1/ε2_at_633_nm": 0.65, "colour_CIELAB": {"L*": 76, "a*": 7, "b*": 6, "C*": 9}, "sunlight_absorbed_by_an_opaque_piece_percent": 37, "daylight_through_a_10_nm_film_percent": 37, "width_of_hyperbolic_range_eV": 0.0, "absorption_of_a_small_sphere_in_water_um2_per_um3": {"400 to 700 nm": 21, "700 to 1350 nm": 4.7}, "mean_interband_ε2_from_800_to_2500_nm": 50}, "structure": {"cell": {"a": 7.699, "c": 4.297}, "sites": [["La", "2c", "1/3", "2/3", 0], ["Pt", "3g", 0.3657, 0, 0.5], ["Ga", "3f", 0.1914, 0, 0], ["Ga", "3g", 0.6947, 0, 0.5]], "relaxed_in": "r²SCAN", "starting_structure": "a calculated one from the Alexandria database"}, "ground_state": {"method": "r²SCAN", "program": "dft", "energy_above_hull_meV_per_atom": 78, "magnetic_order": "none"}, "notes_on_the_results": {"notes": ["The free electrons' plasma energy is 3.78 eV (3.3 across c and 4.6 along c). The plasmon is given for light polarised along c, where the crystal conducts best. That polarisation's ε₁ first rises through zero at 4.44 eV, but with an ε₂ of 6.3 that is too damped to count as a plasmon. The lowest zero that is sharp, or has little loss, is the plasmon at 13.74 eV.", "For light polarised along c, the ε₂ of the transitions between bands is already over 1 at 0.3 eV, the lowest energy that is looked at, so no onset is given. A clear window, in which it stays under 1 just above the plasmon, is looked for only where the plasmon lies under 5 eV.", "At 633 nm, depending on the polarisation, it reflects 60% across c and 65% along c, a contrast of 5 points.", "The absorption of a small sphere of it in water has no strong, clear peak between 0.5 and 5 eV, but rises to 57 μm² per μm³ by 5 eV. The sphere's plasmon needs ε₁ near −3.5 and a small ε₂.", "From 5.33 eV to 6.55 eV, ε₁ is negative for one polarisation and positive for another, and that is the widest of several such stretches. But to count as hyperbolic it has to be larger in size than ε₂ in both, and no such range is 0.05 eV wide. Within that stretch it comes nearest at 6.08 eV, where ε is −2.4 + 6.3i across c and 1.3 + 6.6i along c."]}, "run_times": {"this_property": ["r²SCAN single point with independent-particle optics (11 atoms, 360 k-points, 183 bands, k·p interpolation between the k-points): 2.2 min on 4 vCPUs (AMD EPYC)."]}}